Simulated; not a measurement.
{"formula": "Sr2LaBiO6", "space_group": "R-3", "property": "refractive index and optical absorption", "method": {"name": "r²SCAN by independent particles, moved to HSE06's gap, without excitons, local fields, phonons or spin–orbit coupling", "program": "dft", "known_error": "In our tests on 54 crystals with direct gaps over 1.2 eV, it missed the refractive index measured below the gap by 3% on average, while Abbe numbers were about a quarter too high, and absorption near the edge was often only half the measured."}, "notes": ["If p, d or f levels of Bi form a band edge, spin–orbit coupling mixes them, which can brighten a weak or forbidden transition, though not one that parity forbids. r²SCAN misplaces the f levels of La, so the transitions from or to them are unreliable.", "The onsets share the error of HSE06's gap. In our tests on 150 semiconductors to which it gave 1 to 4 eV, HSE06 missed the measured gap by 0.3 eV on average, and was up to about 1 eV too narrow in ionic ones.", "Coordinates of k are in the reciprocal axes of the conventional cell.", "The remaining notes are on the crystal's structure and ground state.", "The gap in r²SCAN is typically 20 to 30% too narrow, by our tests."], "caution": "The crystal's structure or ground state is in some doubt; see the notes after the results.", "values": {"refractive_index_at_long_wavelengths": 1.98, "electronic_permittivity": 3.92, "refractive_index_at_589_nm": 2.03, "refractive_index_at_589_nm_by_polarisation": {"across c": 2.04, "along c": 2.01}, "birefringence_at_long_wavelengths": 0.031, "birefringence_at_589_nm": 0.033, "abbe_number": 24, "onset_of_direct_absorption_at_1_per_μm_eV": 4.12, "onset_above_band_gap_eV": 0.33, "onset_of_direct_absorption_at_10_per_μm_eV": 4.37, "direct_absorption_at_589_nm_per_μm": 0, "efficiency_of_an_ideal_solar_cell_0.5_μm_thick_by_direct_absorption_percent": 0.0}, "structure": {"cell": {"a": 6.171, "c": 14.701}, "sites": [["Sr", "6c", 0, 0, 0.2668], ["La", "3a", 0, 0, 0], ["Bi", "3b", 0, 0, 0.5], ["O", "18f", 0.0339, 0.4204, 0.251]], "relaxed_in": "r²SCAN", "starting_structure": "a calculated one from the Open Quantum Materials Database"}, "ground_state": {"method": "r²SCAN", "program": "dft", "energy_above_hull_meV_per_atom": 20, "magnetic_order": "none"}, "notes_on_the_results": {"notes": ["Every transition is moved up by 1.03 eV, which makes the least direct gap 4.05 eV, as in HSE06. The band gap in HSE06 is 3.79 eV, and without phonons nothing is absorbed between the two.", "The transition across r²SCAN's least direct gap, at the zone-boundary point k = (0, 0.5, 1), is forbidden or nearly so: its Kane energy 2|p|²/m is under 0.01 eV. The first transition at that point whose mean Kane energy is 1 eV or more lies 0.49 eV higher.", "The polarisations' onsets lie close together: their spread, from where one reaches 1 per μm to where all do, is 0.01 eV.", "Up to 11 eV, the mean ε₂, smoothed by 0.1 eV, has peaks of 4.3 at 4.8 eV and 7.6 at 7.8 eV.", "The remaining notes are on the crystal's structure and ground state.", "The crystal lies 20 meV per atom above another structure of this formula, one from the Materials Project in space group P2_1/c."]}, "run_times": {"this_property": ["HSE06 single point with band energies (10 atoms, 4×4×4 k-mesh, bands at 1 k-point): 21 s on 16 vCPUs (AMD EPYC).", "r²SCAN single point with independent-particle optics, 2 runs (10 atoms, 5×5×5 k-mesh): 12 s (1 k-point for the optics, 40 empty bands) and 3.7 min (56 empty bands, k·p interpolation between the k-points) on 4 vCPUs (AMD EPYC).", "Together these used 21 vCPU-minutes."]}}